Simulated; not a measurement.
{"formula": "CaY2GeC", "space_group": "P4/mmm", "property": "optical response and colour of a metal", "method": {"name": "r²SCAN", "program": "dft", "known_error": "In our tests on 21 metals, its reflectance near 633 nm missed the measured one by 4 percentage points in the median, but by 19 to 28 in copper, TiN and AuAl₂, and in an earlier test by 38 in VN."}, "notes": ["The spectrum is that of independent particles, without local fields or spin–orbit coupling. The free electrons' damping isn't calculated, but taken as 0.1 eV. The transitions between bands are smeared by 0.1 eV, and their lifetimes, which would smooth peaks and dips, are left out.", "A reflectance is a flat surface's at normal incidence, and the colour is that of its mirror reflection in daylight. They and ε are means over polarisations. The film is free-standing and has that mean ε, and the sunlight is AM1.5G. The sphere is far smaller than the wavelength, and a value for a range is a mean over photon energy. The dip is the lowest clear local minimum from 390 to 750 nm, and its place is only rough.", "The lowest plasmon is taken as the first energy at which ε₁ rises through zero with an ε₂ under 2, or under 5 if that zero is sharp. The strongest peak of energy loss can lie far higher. Over 8 eV ε₁ often grazes zero, so the plasmon can be many eV wide, and another zero could have counted. Its energy hasn't been tested against measurement."], "values": {"unscreened_plasma_energy_of_free_electrons_eV": 1.51, "least_unscreened_plasma_energy_over_polarisations_eV": 1.44, "polarisation_of_plasmon_and_onset": "along c", "lowest_plasmon_eV": 8.24, "interband_onset_eV": null, "reflectance_percent": {"450 nm": 39, "550 nm": 41, "633 nm": 42, "650 nm": 42}, "permittivity_at_633_nm": {"ε1": 8.0, "ε2": 14}, "dip_in_reflectance": {"wavelength_nm": 460, "reflectance_percent": 39}, "interband_ε2": {"0.5 eV": 13, "0.75 eV": 11, "1 eV": 14, "1.25 eV": 14, "1.5 eV": 14, "2 eV": 14, "3 eV": 15, "5 eV": 6.6}, "colour_CIELAB": {"L*": 70, "a*": 1, "b*": 2, "C*": 2}, "sunlight_absorbed_by_an_opaque_piece_percent": 58, "daylight_through_a_10_nm_film_percent": 33, "width_of_hyperbolic_range_eV": 0.0, "absorption_of_a_small_sphere_in_water_um2_per_um3": {"400 to 700 nm": 12, "700 to 1350 nm": 4.6}, "mean_interband_ε2_from_800_to_2500_nm": 13}, "structure": {"cell": {"a": 4.836, "c": 4.834}, "sites": [["Ca", "1a", 0, 0, 0], ["Y", "2e", 0, 0.5, 0.5], ["Ge", "1c", 0.5, 0.5, 0], ["C", "1b", 0, 0, 0.5]], "relaxed_in": "r²SCAN", "starting_structure": "a calculated one from the Alexandria database"}, "ground_state": {"method": "r²SCAN", "program": "dft", "energy_above_hull_meV_per_atom": 86, "magnetic_order": "none"}, "notes_on_the_results": {"notes": ["The free electrons' plasma energy is 1.51 eV (1.4 across c and 1.6 along c). The plasmon is given for light polarised along c, where the crystal conducts best. That polarisation's ε₁ first rises through zero at 0.36 eV, but with an ε₂ of 16 that is too damped to count as a plasmon. The lowest zero that is sharp, or has little loss, is the plasmon at 8.24 eV.", "Up to 8 eV, the mean ε₂ of the transitions between bands has local peaks of 15 at 1.2 eV, 16 at 3.2 eV and 3.8 at 6.9 eV. For light polarised along c, the ε₂ of the transitions between bands is already over 1 at 0.3 eV, the lowest energy that is looked at, so no onset is given. A clear window, in which it stays under 1 just above the plasmon, is looked for only where the plasmon lies under 5 eV.", "The absorption of a small sphere of it in water has no strong, clear peak between 0.5 and 5 eV, but rises to 80 μm² per μm³ by 5 eV. The sphere's plasmon needs ε₁ near −3.5 and a small ε₂.", "From 3.38 eV to 3.67 eV, ε₁ is negative for one polarisation and positive for another, and that is the widest of several such stretches. But to count as hyperbolic it has to be larger in size than ε₂ in both, and no such range is 0.05 eV wide. Within that stretch it comes nearest at 3.50 eV, where ε is 2.1 + 14i across c and −2.4 + 17i along c."]}, "run_times": {"this_property": ["r²SCAN single point with independent-particle optics (5 atoms, 588 k-points, 294-point k-mesh for the optics, 74 bands, k·p interpolation between the k-points): 30 s on 4 vCPUs (AMD EPYC)."]}}